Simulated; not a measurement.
{"formula": "Mn2FeTa6O18", "space_group": "C2/m", "property": "effective masses", "method": {"name": "r²SCAN+U without spin–orbit coupling or phonons, as the bare bands' conductivity masses, averaged over each edge's carriers at 300 K", "program": "The DFT code and BoltzTraP2 26.3.1"}, "notes": ["A carrier's mass is the harmonic mean over directions.", "The distance to the next band is the least at one k-point, among the states within 0.1 eV of the edge.", "The masses are averaged over magnetic domains.", "The moments are held in their order, which a real crystal may have lost at 300 K. Another order, even of nearly the same energy, can halve or double a heavy mass.", "Values are capped at 50 mₑ. A heavier mass is only rough, and the interpolation's noise can make it far too light.", "The calculated cell is nearly 6 copies of a smaller one. That folds the bands, so the next band can be the same one, brought from another wavevector.", "These masses can depend strongly on the U, and with the same U two codes differed by a quarter in one of our tests. Real carriers in such a crystal may hop as small polarons, which are left out.", "The remaining notes are on the crystal's structure and ground state.", "In our tests on oxides, the gap in r²SCAN with a U missed measured ones by 0.5 eV on average, and was about as often too wide as too narrow.", "r²SCAN+U can choose the wrong magnetic order, or give one to a crystal that really has none."], "caution": "Some of these results are doubtful; see the notes after them.", "structure": {"cell": {"a": 19.752, "b": 6.767, "c": 11.472, "beta": 124.06}, "sites": [["Mn", "2a", 0, 0, 0], ["Mn", "2c", 0, 0, 0.5], ["Mn", "4i", 0.333, 0, 0.6666], ["Fe", "4i", 0.3338, 0, 0.1669], ["Ta", "4i", 0.1112, 0, 0.3888], ["Ta", "4i", 0.1112, 0, 0.8898], ["Ta", "4i", 0.2237, 0, 0.2765], ["Ta", "4i", 0.2228, 0, 0.7785], ["Ta", "4i", 0.4437, 0, 0.0564], ["Ta", "4i", 0.4441, 0, 0.5564], ["O", "4g", 0, 0.3156, 0], ["O", "4i", 0.0082, 0, 0.1983], ["O", "4i", 0.1056, 0, 0.7113], ["O", "4i", 0.1295, 0, 0.0775], ["O", "4i", 0.2038, 0, 0.59], ["O", "4i", 0.2305, 0, 0.9611], ["O", "4i", 0.3252, 0, 0.4686], ["O", "4i", 0.3417, 0, 0.8651], ["O", "4i", 0.4373, 0, 0.3745], ["O", "4i", 0.4626, 0, 0.7437], ["O", "8j", 0.0605, 0.2072, 0.4394], ["O", "8j", 0.1064, 0.2925, 0.8935], ["O", "8j", 0.1671, 0.1846, 0.3333], ["O", "8j", 0.2266, 0.2926, 0.7734]], "relaxed_in": "r²SCAN+U (U = 1.7 eV on Mn and 2.5 eV on Fe)", "starting_structure": "a calculated one from the Materials Project"}, "values": {"electron_mass_mₑ": 2.1, "electron_masses_by_direction_mₑ": {"at 2° from [10−1]": 1.1, "along b": 3.6, "at 22° from the normal to the ab plane": 3.7}, "electron_density_of_states_mass_mₑ": 4.8, "effective_density_of_conduction_states_at_300_K_per_cm3": 2.6e+20, "distance_to_the_next_conduction_band_of_its_spin_eV": 0.0, "hole_mass_mₑ": "over 50", "hole_masses_by_direction_mₑ": {"at 5° from a": "over 50", "along b": "over 50", "at 5° from the normal to the ab plane": "over 50"}, "hole_density_of_states_mass_mₑ": 17, "effective_density_of_valence_states_at_300_K_per_cm3": 1.7e+21, "distance_to_the_next_valence_band_of_its_spin_eV": 0.0}, "ground_state": {"method": "r²SCAN+U", "program": "dft", "energy_above_hull_meV_per_atom": 6, "magnetic_order": "antiferromagnetic"}, "notes_on_the_results": {"notes": ["Holes: 190 mₑ at 5° from a, 240 along b and 1900 at 5° from the normal to the ab plane, with a harmonic mean of 310. Their density-of-states mass, with all bands and valleys, is 16.9 mₑ. At the edge's own wavevector, the next band of its spin lies 0.02 eV lower. Among the states within 0.1 eV of the edge, that vertical distance falls to zero."], "on_the_method": {"known_error": "We have no test on magnets or on bands as narrow as its holes', whose masses depend strongly on the functional and the U, and whose real carriers often hop as small polarons."}}, "run_times": {"this_property": ["r²SCAN+U single point with band energies, 14 runs (108 atoms, 40 k-points, spin-polarised): from 1.9 min (bands at 1 k-point) to 15 min (bands at 136 k-points) on 16 vCPUs, summing to 1.8 h.", "BoltzTraP2, band interpolation and Boltzmann transport (108 atoms, 36 bands, 741 irreducible k-points): 41 s on 4 vCPUs (AMD EPYC).", "Together these used 28 vCPU-hours."]}}